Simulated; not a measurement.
{"formula": "La6CAs2", "space_group": "P2_1/c", "property": "Bader charges", "method": {"name": "r²SCAN+rVV10, with Bader's analysis of the density", "program": "our DFT code", "known_error": "In our tests on over 100 crystals, our DFT code's and VASP's mean charges of an element differed by 0.01 e in the median, and by about 0.3 e at most, in perchlorates, where our DFT code's match a calculation with all the electrons."}, "notes": ["Sites are numbered by element in the order of the structure's list, and are given only where an element's atoms differ by 0.05 e or more.", "A Bader charge is not an oxidation state: in a salt it's usually smaller, and in an alloy it also counts how the atoms share the space.", "Our own script averages the atoms' charges, and gives any maximum of the density on a bond between two like atoms of a non-metal or metalloid to those atoms.", "Electrons between the atoms, as in an electride, count as an atom's unless the density has a maximum there.", "The remaining notes are on the crystal's structure and ground state.", "r²SCAN+rVV10 can give a metal moments that are too large, or that the real one lacks, and can choose the wrong order."], "caution": "The crystal's structure or ground state is in some doubt; see the notes after the results.", "values": {"mean_charges_e": {"La": 0.93, "C": -1.95, "As": -1.81}, "charges_of_unlike_sites_e": {"La1": 1.0, "La2": 0.78, "La3": 1.01}, "mean_basin_volumes_Å3": {"La": 29.3, "C": 17.4, "As": 33.0}}, "structure": {"cell": {"a": 6.553, "b": 7.964, "c": 11.716, "beta": 121.99}, "sites": [["La", "4e", 0.1241, 0.0285, 0.2492], ["La", "4e", 0.1881, 0.6999, 0.0496], ["La", "4e", 0.3808, 0.1683, 0.0454], ["C", "2a", 0, 0, 0], ["As", "4e", 0.3258, 0.1157, 0.7484]], "relaxed_in": "r²SCAN+rVV10", "starting_structure": "a calculated one from the Alexandria database"}, "ground_state": {"method": "r²SCAN+rVV10", "program": "our DFT code", "energy_above_hull_meV_per_atom": 29, "magnetic_order": "ferromagnetic", "kind_of_order_is_decided_in_this_method": false}, "notes_on_the_results": {"notes": ["The remaining notes are on the crystal's structure and ground state.", "The magnetic order is undecided, since a rougher run with opposed spins, which are slight within the atomic spheres, ended near or below parallel spins and wasn't followed up."]}, "run_times": {"this_property": ["Our DFT code, r²SCAN+rVV10 single point with Bader charges (18 atoms, 180 k-points, spin-polarised): 40 min on 16 vCPUs (Intel Xeon)."]}}